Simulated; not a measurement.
{"formula": "Co2Al2Si", "space_group": "P-3m1", "property": "optical response and colour of a metal", "method": {"name": "r²SCAN", "program": "dft", "known_error": "In our tests on 21 metals, its reflectance near 633 nm missed the measured one by 4 percentage points in the median, but by 19 to 28 in copper, TiN and AuAl₂, and in an earlier test by 38 in VN."}, "notes": ["The spectrum is that of independent particles, without local fields or spin–orbit coupling. The free electrons' damping isn't calculated, but taken as 0.1 eV. The transitions between bands are smeared by 0.1 eV, and their lifetimes, which would smooth peaks and dips, are left out.", "A reflectance is a flat surface's at normal incidence, and the colour is that of its mirror reflection in daylight. They and ε are means over polarisations. The film is free-standing and has that mean ε, and the sunlight is AM1.5G. The sphere is far smaller than the wavelength, and a value for a range is a mean over photon energy. The dip is the lowest clear local minimum from 390 to 750 nm, and its place is only rough.", "The lowest plasmon is taken as the first energy at which ε₁ rises through zero with an ε₂ under 2, or under 5 if that zero is sharp. The strongest peak of energy loss can lie far higher. Over 8 eV ε₁ often grazes zero, so the plasmon can be many eV wide, and another zero could have counted. Its energy hasn't been tested against measurement.", "The remaining notes are on the crystal's structure and ground state.", "r²SCAN puts the magnetic metals Cr, Fe and Co too low in energy beside many of their compounds, so one that has been made can seem unstable, most of all where that element is among its competing phases."], "values": {"unscreened_plasma_energy_of_free_electrons_eV": 5.01, "least_unscreened_plasma_energy_over_polarisations_eV": 4.13, "polarisation_of_plasmon_and_onset": "across c", "lowest_plasmon_eV": 19.56, "interband_onset_eV": null, "reflectance_percent": {"450 nm": 31, "550 nm": 40, "633 nm": 43, "650 nm": 44}, "permittivity_at_633_nm": {"ε1": 1.8, "ε2": 12}, "dip_in_reflectance": {"wavelength_nm": 440, "reflectance_percent": 30}, "interband_ε2": {"0.5 eV": 27, "0.75 eV": 21, "1 eV": 11, "1.25 eV": 11, "1.5 eV": 14, "2 eV": 11, "3 eV": 8.2, "5 eV": 12}, "colour_CIELAB": {"L*": 70, "a*": -1, "b*": 10, "C*": 10}, "sunlight_absorbed_by_an_opaque_piece_percent": 50, "daylight_through_a_10_nm_film_percent": 38, "width_of_hyperbolic_range_eV": 0.0, "absorption_of_a_small_sphere_in_water_um2_per_um3": {"400 to 700 nm": 17, "700 to 1350 nm": 9.0}, "mean_interband_ε2_from_800_to_2500_nm": 16}, "structure": {"cell": {"a": 3.86, "c": 4.907}, "sites": [["Co", "2d", "1/3", "2/3", 0.1381], ["Al", "2d", "1/3", "2/3", 0.6444], ["Si", "1a", 0, 0, 0]], "relaxed_in": "r²SCAN", "starting_structure": "a calculated one from the Alexandria database"}, "ground_state": {"method": "r²SCAN", "program": "dft", "energy_above_hull_meV_per_atom": 31, "magnetic_order": "none"}, "notes_on_the_results": {"notes": ["The free electrons' plasma energy is 5.01 eV (5.4 across c and 4.1 along c). The plasmon is given for light polarised across c, where the crystal conducts best. That polarisation's ε₁ first rises through zero at 1.94 eV, but with an ε₂ of 11 that is too damped to count as a plasmon. The lowest zero that is sharp, or has little loss, is the plasmon at 19.56 eV.", "Up to 8 eV, the mean ε₂ of the transitions between bands has local peaks of 14 at 1.5 eV and 14 at 4.7 eV. For light polarised across c, the ε₂ of the transitions between bands is already over 1 at 0.3 eV, the lowest energy that is looked at, so no onset is given. A clear window, in which it stays under 1 just above the plasmon, is looked for only where the plasmon lies under 5 eV.", "At 633 nm, depending on the polarisation, it reflects 44% across c and 42% along c, a contrast of 2 points.", "Between 0.5 and 5 eV, a small sphere of it in water absorbs with its most prominent peak at 2.60 eV, where its cross-section for each volume is 22 μm² per μm³ and ε is 2.2 + 8.2i for the polarisation that absorbs most. By 5 eV that cross-section has risen further, to 39. The sphere's plasmon needs ε₁ near −3.5 and a small ε₂.", "From 1.13 eV to 1.93 eV, ε₁ is negative for one polarisation and positive for another, and that is the widest of several such stretches. But to count as hyperbolic it has to be larger in size than ε₂ in both, and no such range is 0.05 eV wide. Within that stretch it comes nearest at 1.29 eV, where ε is −2.6 + 13i across c and 2.8 + 14i along c."]}, "run_times": {"this_property": ["r²SCAN single point with independent-particle optics (5 atoms, 972 k-points, 31 empty bands): 2.0 min on 4 vCPUs (AMD EPYC)."]}}